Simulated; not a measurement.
{"material": "amorphous Al₅₀Hf₃₉Sc₁₁ oxynitride with 47% N", "nominal_atomic_percent": {"Al": 21.08, "Hf": 16.44, "N": 27.19, "O": 30.66, "Sc": 4.64}, "how_its_cells_were_made": "The learned potential PET-MAD-S 1.6 cooled 6 melts of about 101 atoms (starting temperature 4200 to 4500 K) at 91 to 98 K/ps, with its pressure corrected to DFT's, to 45% of their starting temperature, and then to 300 K in a few ps. VASP, in r²SCAN+rVV10 without spin, then relaxed each glass's atoms and volume at 0 K. Springs kept the hot anions from pairing. So fast a quench leaves more disorder than a real glass has, and the composition may really crystallise or unmix.", "cell": "Number 5 of 6. One cell's values scatter about the glass's.", "atoms_in_the_cell": {"Al": 22, "Hf": 17, "N": 28, "O": 31, "Sc": 4}, "structure": {"method": "A learned potential's quench, last relaxed in r²SCAN+rVV10 by our DFT code.", "cubic_cell_side_angstrom": 10.633, "positions_angstrom": {"Al": [[4.95, 8.75, 6.45], [5.68, 5.51, 6.45], [3.33, 3.14, 7.44], [8.84, 7.45, 0.26], [5.82, 1.64, 2.4], [4.47, 1.4, 9.76], [8.87, 1.73, 9.52], [2.59, 4.97, 5.56], [0.47, 3.28, 3.88], [4.95, 3.91, 4.08], [8.13, 4.73, 4.66], [4.12, 7.28, 4.21], [3.24, 6.63, 7.71], [6.75, 10.25, 4.45], [2.81, 9.44, 8.6], [7.96, 10.16, 1.67], [1.23, 1.04, 8.41], [1.24, 0.98, 5.27], [0.32, 6.32, 7.35], [4.22, 1.07, 5.33], [8.57, 2.05, 3.55], [2.12, 10.23, 0.33]], "Hf": [[3.04, 1.6, 2.22], [9.92, 4.53, 1.43], [1.35, 6.57, 3.63], [1.55, 8.64, 5.97], [6.18, 7.41, 9.66], [8.56, 7.46, 3.47], [9.99, 9.38, 8.97], [9.14, 10.53, 5.81], [8.01, 7.75, 6.92], [4.08, 5.86, 1.78], [1.65, 6.79, 10.55], [8.18, 4.66, 9.01], [10.58, 3.31, 6.72], [7.01, 4.52, 1.36], [1.98, 3.58, 10.11], [4.89, 9.52, 1.61], [6.89, 10.15, 9.05]], "N": [[6.37, 10.49, 2.67], [3.86, 4.98, 7.01], [3.61, 5.43, 4.03], [2.87, 0.46, 9.38], [5.52, 9.21, 10.35], [0.36, 10.0, 4.95], [1.65, 2.25, 0.89], [6.83, 5.85, 7.95], [1.59, 2.89, 8.16], [8.1, 8.34, 1.67], [7.93, 8.92, 5.05], [10.49, 7.74, 3.24], [6.38, 4.2, 5.31], [3.33, 8.43, 7.19], [10.41, 0.77, 9.51], [4.73, 1.45, 0.95], [3.24, 5.11, 0.1], [7.63, 1.17, 5.07], [8.52, 5.62, 0.15], [8.54, 10.14, 7.67], [4.52, 2.08, 3.77], [2.58, 8.28, 4.26], [8.12, 8.18, 9.32], [1.56, 3.47, 5.46], [1.38, 6.4, 5.85], [2.97, 10.21, 2.0], [8.31, 5.34, 2.85], [9.39, 3.34, 4.93]], "O": [[8.36, 6.32, 5.46], [4.63, 2.27, 6.56], [1.33, 1.61, 3.61], [9.22, 3.03, 0.06], [3.97, 3.03, 9.15], [4.85, 7.68, 2.62], [2.29, 6.93, 1.82], [0.54, 10.09, 1.11], [8.0, 0.41, 10.6], [0.77, 4.76, 2.91], [9.93, 2.81, 2.52], [5.28, 7.18, 5.6], [0.07, 1.29, 6.64], [6.2, 8.67, 7.65], [5.21, 10.16, 5.39], [1.67, 6.42, 8.51], [0.6, 5.0, 10.63], [9.91, 4.99, 7.78], [5.27, 4.33, 2.37], [1.14, 9.77, 7.91], [6.61, 3.82, 10.07], [10.52, 7.77, 10.36], [2.46, 8.63, 10.15], [2.72, 0.44, 5.94], [5.85, 1.11, 8.61], [9.08, 0.51, 2.63], [10.08, 7.86, 7.27], [4.42, 6.75, 8.98], [8.34, 2.7, 8.07], [7.25, 2.68, 2.46], [5.75, 6.07, 0.55]], "Sc": [[10.41, 1.31, 1.1], [4.89, 4.79, 9.48], [1.07, 9.51, 3.03], [6.76, 2.37, 6.57]]}}, "density": {"method": "The volume that VASP's r²SCAN+rVV10 gave after the learned potential's quench.", "known_error": "It was 4% from the measured density (root mean square) in 45 oxide glasses and dense films.", "g_per_cm3": 6.49}, "thermal_conductivity": {"method": "Calculated by the harmonic theory of Allen and Feldman, in r²SCAN+rVV10 without spin, by our plane-wave PAW DFT code. That relaxed the cell's atoms again at its volume, to 0.003 eV/Å, and found its force constants by perturbation theory, at 500 eV and Γ. They were interpolated to 4×4×4 wavevectors, with the long-ranged forces of the Born charges. A mode's diffusivity sums its couplings to the others by the heat flux, and we gave that sum's delta function a Gaussian's standard deviation of 1.3 meV, which is four spacings of the lower half of the modes. The modes have Bose–Einstein statistics, and the structure is frozen at every temperature. Anharmonicity, the long free paths of sound waves, any electrons' heat and a film's interfaces are left out.", "known_error": "It usually reads low, and it failed its check on films. For about 55 bulk oxide glasses at room temperature, it gave a median 0.8 of the measured value, and 0.65 to 1.1 for eight in ten. About a quarter of those were measured as diffusivities, which we multiplied by our own heat capacities. For 19 oxide and nitride films the median was 0.8 too, but that range was 0.5 to 1.6, and it predicted the changes between one laboratory's films no better than assuming none. In–Zn and In–Ga–Zn oxides read 0.45 to 0.75, and no oxide of Hf or Zr could be checked. Other temperatures are nearly unchecked, and the cold values can be much lower still, as Si₃N₄'s was at 100 K.", "at_300_k_w_per_m_k": 0.872, "along_x_y_and_z_at_300_k_w_per_m_k": [0.863, 0.85, 0.904], "by_temperature_w_per_m_k": {"100 K": 0.361, "150 K": 0.54, "200 K": 0.683, "250 K": 0.792, "300 K": 0.872, "400 K": 0.977, "500 K": 1.04, "600 K": 1.07}}, "dielectric_response": {"method": "Perturbation theory in r²SCAN+rVV10 by our DFT code, on a shifted 2×2×2 mesh, with the ions' part from the harmonic modes at Γ. One soft mode can dominate that part in a cell.", "known_error": "These weren't themselves checked against measurements. In 356 oxide cells both constants were a median 2% above those of a method in VASP, whose static constant erred by about 25% against measured oxides. That one was 1.6 to 1.8 times too high for five of nine films with much La or Zr, and only 0.4 to 0.6 of the four highest measured constants, those of Nb₂O₅, SrTa₂O₆, LaLuO₃ and a bismuth borate.", "electronic_dielectric_constant": 4.85, "static_dielectric_constant": 17.4, "mean_born_charges_e": {"Al": 2.81, "Hf": 4.61, "N": -2.85, "O": -2.42, "Sc": 3.68}}, "run_times": ["r²SCAN+rVV10 relaxation, perturbation theory with a field and Allen–Feldman sums in our DFT code (102 atoms): 600 s on 16 vCPUs (AMD EPYC)."]}